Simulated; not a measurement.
{"formula": "Fe2SnP", "space_group": "Pmmn", "property": "Bader charges", "method": {"name": "r²SCAN, with Bader's analysis of the density", "program": "our DFT code", "known_error": "In our tests on over 100 crystals, our DFT code's and VASP's mean charges of an element differed by 0.01 e in the median, and by about 0.3 e at most, in perchlorates, where our DFT code's match a calculation with all the electrons."}, "notes": ["A Bader charge is not an oxidation state: in a salt it's usually smaller, and in an alloy it also counts how the atoms share the space.", "Our own script averages the atoms' charges, and gives any maximum of the density on a bond between two like atoms of a non-metal or metalloid to those atoms.", "Electrons between the atoms, as in an electride, count as an atom's unless the density has a maximum there.", "The values leave out spin–orbit coupling.", "The remaining notes are on the crystal's structure and ground state.", "r²SCAN puts the magnetic metals Cr, Fe and Co too low in energy beside many of their compounds, so one that has been made can seem unstable, most of all where that element is among its competing phases. r²SCAN puts grey tin, the reference for Sn, about 0.1 eV per atom too far below white tin, the metal (against the real difference in Mehl et al., arXiv:2010.07168). So a metal's formation energy can be about 0.1 eV too high for each Sn atom, as our fit to measured intermetallics also finds, with a wide scatter. That changes its energy above the hull only where elemental Sn is a competing phase.", "r²SCAN can give a metal moments that are too large, or that the real one lacks, and can choose the wrong order."], "structure": {"origin_choice": 2, "cell": {"a": 3.362, "b": 5.613, "c": 6.331}, "sites": [["Fe", "4e", 0.25, 0.0081, 0.1849], ["Sn", "2a", 0.25, 0.25, 0.5634], ["P", "2b", 0.25, 0.75, 0.9183]], "relaxed_in": "r²SCAN", "starting_structure": "a guess, made by putting other elements into another crystal's structure, and relaxing or resizing it with learned potentials"}, "values": {"mean_charges_e": {"Fe": 0.3, "Sn": 0.12, "P": -0.73}, "mean_basin_volumes_Å3": {"Fe": 11.5, "Sn": 21.1, "P": 15.6}}, "ground_state": {"method": "r²SCAN", "program": "our DFT code", "energy_above_hull_meV_per_atom": 79, "magnetic_order": "antiferromagnetic"}, "run_times": {"this_property": ["Our DFT code, r²SCAN single point with Bader charges (16 atoms, 378 k-points, spin-polarised): 39 s on 16 vCPUs (AMD EPYC)."]}}